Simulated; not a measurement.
{"property": "capture of carriers at a defect's level", "host": "4H-SiC", "formula": "SiC", "space_group": "P6_3mc", "defect": "S on a site of C", "symbol": "S_C", "level": "(+1/0)", "lies_on": "the hexagonal site of C", "series": ["Capture at the levels of S_C in 4H-SiC", "Capture at the (+1/0) level of S_C in 4H-SiC, alone and with a neighbouring defect", "Capture at the (+1/0) level of defects on a site of C in 4H-SiC", "Capture at the (+1/0) level of S on a group-IV site, in several hosts"], "method": "Every value is calculated by DFT, and not measured, in our plane-wave PAW DFT code. Each is under its method's name: the screened hybrid HSE06; DD-r²SCAN, which is r²SCAN with a share of 1/ε∞ = 0.151 of unscreened exact exchange; the middle-range hybrid HISS; or plain r²SCAN, whose gap is too narrow. The cell has 160 sites, on r²SCAN's lattice, with a shifted 2×2×2 k-mesh and smooth cutoffs centred on 390 eV (HSE06, DD-r²SCAN, HISS and r²SCAN). Each charge's start came from a search of many sites, shapes and spins in r²SCAN and HSE06, on an earlier build. HSE06 relaxed those starts. To find two states that a downhill path joins, one charge's structure is then given the other charge and relaxed. Each method relaxed both states at those spins, and followed each along the line through the minima, with closed shells kept unpolarised. Lower electronic states were searched for at both minima's structures, and not at the other points. The points take a looser SCF tolerance than the default, which moved a test's energy by under 0.2 meV. Where the carrier leaves its orbital on the defect, the difference of the two curves is extended as a straight line. Levels have Kumagai and Oba's correction (Phys. Rev. B 89, 195205), and count from that method's own band edges. The ions beyond the cell are added, as a second vibration that a point charge displaces, to the relaxation energies, Huang–Rhys factors, light, barriers and cross-sections. Cross-sections follow Alkauskas, Yan and Van de Walle (Phys. Rev. B 90, 075202), on each method's anharmonic curves. All take HSE06's electron–phonon coupling with the bands within 26 meV of the edge, uncorrected for the cell's charge, and a point charge's Sommerfeld factor at HSE06's harmonic mean mass. That analysis is by our own code. There is no spin–orbit coupling, dispersion term, vibrational entropy or narrowing of the gap by vibrations.", "lab_check": {"result": "This kind missed most of the marks that were set before it was compared with measurements. Only its levels passed. The figures are HSE06's, mostly for Si, Ge and GaN, and no gate oxide or silicon nitride was checked.", "levels": "Passed in HSE06 and DD-r²SCAN, and missed in the other two. 55 of 57 were found, and missed by 0.13 eV on average (10% of the gap), and by up to 0.67. DD-r²SCAN's missed by 0.13, HISS's by 0.18 and r²SCAN's by 0.28. Differences within a host missed by 0.14 eV, which is 90% of their mean size, though those over 0.2 eV had the right sign in 93% of pairs. The only three in oxides (Ga₂O₃ and ZnO) were all about 0.4 eV too shallow (34 to 71% of their depth). HSE06's gaps of GaN and AlN are 8% too narrow, and the other hybrids' 5 to 16% too wide. Oxides' gaps may be further off.", "relaxation_energies": "Missed. 20 were too large by 0.17 eV on average (53% of the measured mean), as an offset and not a factor, and the other hybrids' were larger still. In GaN about 0.07 eV of that comes from how the measured ones are defined. Changes within a host were good to 28%, and those over 0.1 eV had the right sign in 96% of pairs. Ten phonon energies were 37% too low, largely as they leave out the ions beyond the cell.", "light": "Missed. All 16 energies were too low, by 0.45 eV on average (17%; DD-r²SCAN's missed by 12% and HISS's by 11%) and by up to 1.3 in ZnO, though changes over 0.2 eV within a host all had the right sign. Ten widths in GaN were within 11% on average, but their order was unreliable.", "cross_sections": "Missed badly. 30 of 44 got a value. The 16 that release under three times their relaxation energy were off by a median factor of 10, and by up to 10⁵. The other 14 were off by a median factor of about 6,000, and by up to 10¹⁰ or more, nearly all too low, as were all 7 at attractive centres.", "barriers": "Missed. The cross-sections' own had a value for only 11, which missed by 0.02 eV on average, or as much as their size. Of the 16 classical barriers on the curves, 8 were under 0.1 eV, and the rest were 0.12 to 2.3 eV. So a high barrier or a small cross-section here doesn't show that the real capture is slow."}, "known_error": "A random sample, of 69 levels of 25 defects, was repeated in HSE06 in a cell about twice as large, at one k-point. In gaps over 2 eV the levels moved by 0.3% of the gap on average, the relaxation energies by 1.5% of their mean and the barriers by 5% of theirs. In narrower gaps those were 1.3%, 7% and 27%, the last mostly in a few cases. Cross-sections typically moved under twofold, but at worst by over 10⁵ (in Ge). By the later, fuller set of those repeats, about one in nine distances between the minima, and one in seven Huang–Rhys factors, moved by 10% or more. Searching 26 crossings in all coordinates changed their barriers by about 20% of their mean, and lowered 5 by over 0.1 eV. In a small cell, VASP's HSE06 repeated 172 sums of the two relaxation energies to 0.3% of their mean in the wider gaps, and to 0.5% in the narrower. In one more it ended in another electronic state, and was 55% higher. A barrier that rests on an extended curve is rough. Searching 61 defects again, with three times the random moves, found a lower state at 7 of their 183 stable charges (4%).", "definitions": "Q is the mass-weighted distance along the straight line from the higher charge's minimum (x = 0) to the lower's (x = 1). A charge's relaxation energy is its energy at the other's structure above its own minimum. Its phonon energy is from the cell's curvature along Q about that minimum, and its Huang–Rhys factor counts the phonons in its relaxation. A barrier on the curves is the least classical energy at which the two states meet, with the carrier at its band's edge. Tunnelling or a crossing off the line can make a real activation energy far lower, and a repulsive centre's field adds to it. Marcus's is (released − λ)²/4λ, for the mean relaxation energy λ, where the two are within twofold. A capture is inverted if it releases more than the final charge's relaxation energy. Light's energies are vertical ones, between the level and that band's edge. They're given where they lie in the gap and both charges keep the carrier on the defect, and don't show that it glows. A width is at half height, for a Gaussian. It takes one vibration along the line for all those in the cell, and so is narrower than they would give wherever soft and stiff ones both take part. A cross-section is for direct capture by many phonons alone, into one final structure, and is the coefficient over √(3kT/m), with the density-of-states mass. It leaves out capture through excited or hydrogen-like states, other vibrations, Auger capture and light, so a real one can be far larger. The carrier is taken to be in its band, though many oxides trap holes by themselves. A host's atom between the sites, with an empty site beside it, has sometimes just swung aside by about 1 Å, with its bonds whole. A small v is a vacancy.", "band_gap_eV": {"HSE06": 3.14, "DD-r²SCAN": 3.5, "HISS": 3.68, "r²SCAN": 2.61}, "level_above_valence_band_eV": {"HSE06": 2.77, "DD-r²SCAN": 2.96, "HISS": 3.18, "r²SCAN": 2.36}, "distance_between_the_minima_u½Å": {"HSE06": 1.21, "DD-r²SCAN": 1.16, "HISS": 1.2, "r²SCAN": 1.14}, "longest_move_of_an_atom_Å": {"HSE06": 0.18, "DD-r²SCAN": 0.17, "HISS": 0.17, "r²SCAN": 0.17}, "part_of_each_relaxation_energy_from_ions_beyond_the_cell_eV": 0.09, "states": [{"charge": 1, "net_spin_μB": 1, "structure_in_HSE06": "One S lies on a 4-fold site of C, with 4 Si at 2.17 to 2.33 Å.", "relaxation_energy_eV": {"HSE06": 0.57, "DD-r²SCAN": 0.61, "HISS": 0.68, "r²SCAN": 0.51}, "phonon_energy_meV": {"HSE06": 46, "DD-r²SCAN": 53, "HISS": 54, "r²SCAN": 47}, "Huang_Rhys_factor": {"HSE06": 11.0, "DD-r²SCAN": 11.0, "HISS": 12.0, "r²SCAN": 9.8}}, {"charge": 0, "net_spin_μB": 0, "structure_in_HSE06": "One S lies on a 4-fold site of C, with 4 Si at 2.16 to 2.50 Å. Of the host's other atoms, these have drawn together: Si–Si from 3.08 to 2.50 Å, Si–Si from 3.08 to 2.50 Å and Si–Si from 3.08 to 2.52 Å.", "relaxation_energy_eV": {"HSE06": 0.34, "DD-r²SCAN": 0.41, "HISS": 0.46, "r²SCAN": 0.29}, "phonon_energy_meV": {"HSE06": 50, "DD-r²SCAN": 54, "HISS": 57, "r²SCAN": 46}, "Huang_Rhys_factor": {"HSE06": 5.9, "DD-r²SCAN": 6.6, "HISS": 7.2, "r²SCAN": 5.1}}], "electron_capture": {"reaction": "S_C(+1) + e⁻ → S_C(0)", "centre": "attractive", "energy_released_eV": {"HSE06": 0.37, "DD-r²SCAN": 0.55, "HISS": 0.5, "r²SCAN": 0.25}, "barrier_rests_on_an_extended_curve_in": "HSE06, DD-r²SCAN and HISS", "barrier_on_the_curves_eV": {"HSE06": 0.0, "DD-r²SCAN": 0.02, "HISS": 0.0, "r²SCAN": 0.0}, "Marcus's_barrier_eV": {"HSE06": 0.0, "DD-r²SCAN": 0.0, "HISS": 0.0, "r²SCAN": 0.01}, "emitted_light_eV": {"DD-r²SCAN": 0.14}, "absorbed_light_that_frees_the_carrier_eV": {"HSE06": 0.93, "DD-r²SCAN": 1.16, "HISS": 1.18, "r²SCAN": 0.76}, "doubts_on_the_cross_section": "A value over 1.2e-13 cm² passes what s-wave scattering allows at 300 K, so it only shows that the capture is very fast.", "direct_multiphonon_cross_section_at_300_K_cm²": {"HSE06": 3.9e-13, "DD-r²SCAN": 2.2e-13, "HISS": 3.2e-13, "r²SCAN": 3.5e-13}, "its_range_among_the_hybrids_in_decades": 0.2, "in_HSE06": {"coupling_eV_per_u½Å": 0.1, "coupling_taken_at": "S_C(0)", "Sommerfeld_factor_at_300_K": 9.5, "coefficient_at_300_K_cm³_per_s": 7.6e-06, "cross_section_cm²": {"150 K": 7.7e-13, "450 K": 2.5e-13}, "its_activation_energy_near_300_K_eV": -0.03}}, "hole_capture": {"reaction": "S_C(0) + h⁺ → S_C(+1)", "centre": "neutral", "energy_released_eV": {"HSE06": 2.77, "DD-r²SCAN": 2.96, "HISS": 3.18, "r²SCAN": 2.36}, "barrier_on_the_curves_eV": {"HISS": "over 2.5"}, "Marcus's_barrier_eV": {"HSE06": "over 2.5", "DD-r²SCAN": "over 2.5", "HISS": "over 2.5", "r²SCAN": 2.4}, "emitted_light_eV": {"HSE06": 2.21, "DD-r²SCAN": 2.34, "HISS": 2.5, "r²SCAN": 1.85}, "its_width_at_0_K_eV": {"HSE06": 0.48, "DD-r²SCAN": 0.51, "HISS": 0.53, "r²SCAN": 0.47}, "absorbed_light_that_frees_the_carrier_eV": {"HSE06": 3.12, "DD-r²SCAN": 3.36, "HISS": 3.64}, "doubts_on_the_cross_section": "In HSE06 the capture releases over three times its relaxation energy, where one vibration gives far too little, and other routes usually take over.", "direct_multiphonon_cross_section_at_300_K_cm²": {"HSE06": "under 1e-24", "DD-r²SCAN": "under 1e-24", "HISS": "under 1e-24", "r²SCAN": "under 1e-24"}, "in_HSE06": {"coupling_eV_per_u½Å": 0.0063, "coupling_taken_at": "S_C(+1)", "Sommerfeld_factor_at_300_K": 1.0}}, "agreement_between_methods": {"the_level_lies": {"in the gap's upper half": "HSE06, DD-r²SCAN, HISS and r²SCAN"}, "the_lower_barrier_on_the_curves_is": {"the electron's": "HSE06, DD-r²SCAN, HISS and r²SCAN"}, "the_electron's_capture_is": {"inverted": "HSE06, DD-r²SCAN and HISS", "not inverted": "r²SCAN"}, "the_hole's_capture_is": {"inverted": "HSE06, DD-r²SCAN, HISS and r²SCAN"}, "range_of_λ_among_the_hybrids_as_percent_of_its_mean": 22}, "atoms_in_HSE06": {"orbital_that_takes_the_carrier": "By Löwdin's projections at x = 0.5 and one k-point, which can make like atoms differ, it has 26% on Si4 (mostly p), and 19% on the half of the atoms that is furthest from the defect.", "bonds_and_near_distances_that_change_most_Å_from_+1_to_0": ["Si6–Si4 2.694 → 2.498", "Si4–Si5 2.690 → 2.503", "Si4–Si7 2.699 → 2.519", "Si4–S1 2.331 → 2.498", "Si6–C2 1.904 → 1.952", "Si5–C1 1.891 → 1.934"], "columns": "atom | place at x = 0, in Å from the defect's middle | move to x = 1, in Å | moments at x = 0 and 1, in μB | Bader charges likewise", "nearest_atoms": ["S1 | 0.00 0.00 0.00 | 0.00 0.01 0.01 | 0.03 0.00 | -1.60 -1.57", "Si1 | 1.76 -1.07 0.70 | -0.02 0.00 -0.01 | 0.01 0.00 | 2.85 2.85", "Si2 | -1.76 -1.07 0.69 | 0.02 0.00 -0.01 | 0.01 0.00 | 2.85 2.85", "Si3 | 0.00 -0.05 -2.18 | 0.00 0.00 0.02 | 0.00 0.00 | 2.84 2.84", "Si4 | 0.00 2.20 0.78 | 0.00 0.17 0.07 | 0.21 0.00 | 2.54 2.03", "Si5 | -1.52 4.41 0.62 | 0.05 -0.03 0.02 | 0.06 0.00 | 2.84 2.81", "Si6 | 0.00 3.53 3.12 | 0.00 0.00 -0.07 | 0.07 0.00 | 2.83 2.80", "Si7 | 1.53 4.42 0.62 | -0.04 -0.02 0.02 | 0.06 0.00 | 2.85 2.82", "C1 | -3.07 5.28 -0.02 | 0.01 -0.01 0.01 | 0.01 0.00 | -2.86 -2.85", "C2 | 0.00 3.51 5.03 | 0.00 0.00 -0.02 | 0.01 0.00 | -2.85 -2.85"]}, "curves_in_HSE06": {"columns": "x | Q in u½Å | the cell's energy in eV above its own minimum, of S_C(+1) | of S_C(0). Brackets mark a point that the curve leaves out, as one charge's electrons are changing their state there or before it, and a dash one that wasn't obtained.", "points": ["-2.65 | -3.21 | 2.623 | –", "-2.20 | -2.66 | 1.492 | –", "-1.71 | -2.07 | 0.700 | (1.034)", "-0.58 | -0.70 | 0.087 | (0.420)", "0.00 | 0.00 | 0.000 | 0.256", "0.25 | 0.30 | 0.025 | 0.167", "0.50 | 0.60 | 0.107 | 0.086", "0.75 | 0.91 | 0.255 | 0.024", "1.00 | 1.21 | 0.476 | 0.000", "1.62 | 1.96 | 1.386 | 0.209", "2.02 | 2.44 | 2.279 | 0.634", "2.89 | 3.49 | 5.158 | 2.626"]}, "host_crystal": {"primitive_cell_Å": ["3.0779 0.0000 0.0000", "-1.5390 2.6655 0.0000", "0.0000 0.0000 10.0772"], "supercell_matrix": [[0, 4, 0], [2, -1, -1], [-5, -2, 0]], "nearest_image_Å": 12.3, "means_over_directions_in_r²SCAN": {"optical_permittivity": 6.64, "static_permittivity": 10.0, "mean_longitudinal_optical_phonon_meV": 121}, "masses_of_one_band_and_valley_in_HSE06": {"electron": {"density_of_states": 0.35, "harmonic_mean": 0.34}, "hole": {"density_of_states": 1.6, "harmonic_mean": 0.68}}}, "run_times": ["HSE06 relaxation and search for lower electronic states in our DFT code, 3 runs (160 atoms): 22 to 34 s each on one H200.", "HSE06 in our DFT code: both charges' relaxations, the points of both curves, and the searches for lower electronic states (160 atoms): 158 s on one H200.", "HSE06 relaxation of the perfect supercell, and band edges in the primitive cell, in our DFT code (160 atoms): 12 s on one H200.", "HSE06 electron–phonon couplings with the band edges in our DFT code (160 atoms): 81 s on one H200.", "DD-r²SCAN in our DFT code: both charges' relaxations, the points of both curves, and the searches for lower electronic states (160 atoms): 187 s on one H200.", "DD-r²SCAN relaxation of the perfect supercell, and band edges in the primitive cell, in our DFT code (160 atoms): 15 s on one H100.", "HISS in our DFT code: both charges' relaxations, the points of both curves, and the searches for lower electronic states (160 atoms): 195 s on one H200.", "HISS relaxation of the perfect supercell, and band edges in the primitive cell, in our DFT code (160 atoms): 33 s on one H200.", "r²SCAN in our DFT code: both charges' relaxations, the points of both curves, and the searches for lower electronic states (160 atoms): 464 s on 32 vCPUs (AMD EPYC).", "r²SCAN relaxation of the perfect supercell, and band edges in the primitive cell, in our DFT code (160 atoms): 17 s on 32 vCPUs (AMD EPYC)."]}